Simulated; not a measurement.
{"formula": "Na3PO4", "space_group": "P-42_1c", "property": "phonon spectrum", "method": {"name": "harmonic phonons by finite displacements in r²SCAN", "program": "The DFT code for the forces and phonopy 4.13 for the interpolation, with our own scripts for the force constants and sums", "known_error": "In our tests of r²SCAN on insulators without moments, the highest optical frequency at Γ, without any longitudinal shift, was typically 1.3% from the measured one (91 crystals) and the entropy at 298 K 1.2% (62), with nine in ten within about 6 and 4%, but one soft polar mode was 30% too low."}, "notes": ["The force constants are from frozen waves at 6 distinct wavevectors, on a superlattice that is at least 13 Å across.", "The LO–TO splitting is from Born charges and ε∞ found by perturbation theory with r²SCAN.", "The optical frequencies at Γ are without the shift of the longitudinal modes.", "The sums over the modes are given whether or not the crystal survives to each temperature, and leave out anharmonicity and thermal expansion.", "An instability between the calculated wavevectors could be missed, as could a weak one to a uniform strain.", "The Debye temperature is that of a Debye spectrum with the same mean frequency, and can lie far from the usual one, which rests on the sound waves.", "The dispersion's lines are in the reciprocal axes of the conventional cell, and run from Γ up to the wave that doubles the primitive cell. A point with * is interpolated, which is least sure for the lowest branches, and can make a real mode imaginary. At ζ = 0 the longitudinal modes have their shift for that direction. Only the lowest and the highest modes are listed, and … stands for the rest.", "The remaining notes are on the crystal's structure and ground state.", "The gap in r²SCAN is typically 20 to 30% too narrow, by our tests."], "values": {"has_imaginary_modes": false, "highest_frequency_cm-1": 1112, "optical_frequencies_at_gamma_cm-1": [38, 56, 77, 77, 80, 80, 87, 90, 96, 96, 100, 105, 105, 108, 109, 109, 114, 118, 122, 123, 123, 124, 129, 129, 132, 133, 133, 134, 137, 141, 142, 143, 143, 144, 146, 146, 149, 149, 154, 155, 155, 157, 160, 161, 161, 161, 164, 164, 168, 169, 169, 170, 179, 182, 182, 182, 185, 186, 186, 186, 186, 187, 187, 193, 195, 195, 196, 196, 200, 204, 205, 206, 206, 206, 206, 206, 206, 209, 213, 213, 215, 218, 219, 220, 220, 220, 224, 228, 228, 236, 236, 241, 241, 241, 241, 244, 244, 246, 247, 250, 251, 251, 251, 255, 272, 273, 273, 278, 287, 287, 290, 299, 299, 302, 302, 307, 307, 417, 418, 420, 420, 425, 425, 428, 428, 430, 433, 433, 436, 437, 437, 437, 445, 560, 560, 561, 561, 563, 563, 567, 568, 568, 571, 571, 571, 573, 573, 574, 577, 577, 578, 578, 580, 581, 586, 588, 588, 930, 930, 931, 931, 931, 932, 932, 932, 1006, 1006, 1007, 1015, 1015, 1018, 1018, 1019, 1025, 1025, 1026, 1043, 1046, 1046, 1046, 1056, 1057, 1062, 1062, 1063, 1070, 1076, 1076, 1099], "highest_longitudinal_frequency_at_gamma_cm-1": 1112, "frequencies_at_zone_boundary_cm-1": {"X": [37, 37, 51, 51, 60, 60, 84, 84, 90, 90, 96, 96, 98, 98, 107, 107, 109, 109, 114, 114, 116, 116, 122, 122, 125, 125, 128, 128, 131, 131, 132, 132, 139, 139, 141, 141, 144, 144, 149, 149, 156, 156, 157, 157, 158, 158, 160, 160, 164, 164, 168, 168, 170, 170, 174, 174, 177, 177, 181, 181, 183, 183, 188, 188, 191, 191, 193, 193, 194, 194, 197, 197, 202, 202, 204, 204, 205, 205, 211, 211, 212, 212, 216, 216, 217, 217, 222, 222, 224, 224, 229, 229, 233, 233, 236, 236, 242, 242, 244, 244, 248, 248, 250, 250, 262, 262, 268, 268, 276, 276, 286, 286, 294, 294, 295, 295, 306, 306, 325, 325, 418, 418, 420, 420, 424, 424, 429, 429, 430, 430, 433, 433, 437, 437, 441, 441, 561, 561, 561, 561, 565, 565, 567, 567, 569, 569, 573, 573, 574, 574, 576, 576, 579, 579, 581, 581, 585, 585, 590, 590, 930, 930, 931, 931, 931, 931, 932, 932, 1007, 1007, 1012, 1012, 1020, 1020, 1021, 1021, 1028, 1028, 1038, 1038, 1049, 1049, 1055, 1055, 1061, 1061, 1065, 1065, 1074, 1074, 1100, 1100], "M": [41, 41, 58, 58, 75, 75, 77, 77, 84, 84, 101, 101, 104, 104, 110, 110, 112, 112, 117, 117, 118, 118, 124, 124, 128, 128, 128, 128, 129, 129, 134, 134, 135, 135, 135, 135, 143, 143, 149, 149, 151, 151, 153, 153, 155, 155, 161, 161, 163, 163, 167, 167, 171, 171, 173, 173, 174, 174, 179, 179, 182, 182, 184, 184, 189, 189, 193, 193, 200, 200, 202, 202, 202, 202, 203, 203, 206, 206, 208, 208, 209, 209, 214, 214, 216, 216, 219, 219, 226, 226, 229, 229, 234, 234, 237, 237, 242, 242, 244, 244, 248, 248, 250, 250, 260, 260, 273, 273, 275, 275, 291, 291, 291, 291, 293, 293, 308, 308, 326, 326, 418, 418, 419, 419, 422, 422, 430, 430, 431, 431, 432, 432, 435, 435, 439, 439, 562, 562, 562, 562, 565, 565, 567, 567, 569, 569, 573, 573, 573, 573, 576, 576, 578, 578, 582, 582, 586, 586, 588, 588, 930, 930, 931, 931, 931, 931, 932, 932, 1007, 1007, 1009, 1009, 1023, 1023, 1026, 1026, 1027, 1027, 1039, 1039, 1047, 1047, 1048, 1048, 1067, 1067, 1067, 1067, 1068, 1068, 1100, 1100], "R": [67, 67, 81, 81, 84, 84, 90, 90, 93, 93, 93, 93, 104, 104, 108, 108, 113, 113, 114, 114, 117, 117, 120, 120, 128, 128, 130, 130, 135, 135, 136, 136, 140, 140, 143, 143, 146, 146, 150, 150, 152, 152, 155, 155, 158, 158, 163, 163, 169, 169, 170, 170, 171, 171, 174, 174, 175, 175, 181, 181, 184, 184, 187, 187, 190, 190, 192, 192, 197, 197, 200, 200, 202, 202, 203, 203, 207, 207, 208, 208, 212, 212, 213, 213, 218, 218, 221, 221, 222, 222, 226, 226, 230, 230, 239, 239, 244, 244, 247, 247, 250, 250, 261, 261, 264, 264, 265, 265, 273, 273, 278, 278, 294, 294, 299, 299, 303, 303, 309, 309, 420, 420, 422, 422, 425, 425, 429, 429, 430, 430, 433, 433, 435, 435, 439, 439, 561, 561, 563, 563, 565, 565, 566, 566, 569, 569, 570, 570, 574, 574, 576, 576, 577, 577, 581, 581, 583, 583, 586, 586, 931, 931, 931, 931, 932, 932, 932, 932, 1006, 1006, 1006, 1006, 1014, 1014, 1018, 1018, 1024, 1024, 1025, 1025, 1031, 1031, 1035, 1035, 1080, 1080, 1081, 1081, 1094, 1094, 1099, 1099], "A": [67, 67, 83, 83, 88, 88, 89, 89, 89, 89, 91, 91, 107, 107, 107, 107, 110, 110, 117, 117, 118, 118, 118, 118, 132, 132, 134, 134, 135, 135, 135, 135, 142, 142, 144, 144, 145, 145, 145, 145, 155, 155, 158, 158, 158, 158, 160, 160, 168, 168, 170, 170, 170, 170, 174, 174, 180, 180, 180, 180, 183, 183, 183, 183, 184, 184, 191, 191, 201, 201, 202, 202, 202, 202, 205, 205, 207, 207, 208, 208, 208, 208, 213, 213, 215, 215, 219, 219, 219, 219, 223, 223, 235, 235, 237, 237, 237, 237, 245, 245, 255, 255, 259, 259, 263, 263, 263, 263, 279, 279, 279, 279, 297, 297, 297, 297, 310, 310, 310, 310, 420, 420, 425, 425, 428, 428, 428, 428, 428, 428, 432, 432, 434, 434, 434, 434, 563, 563, 563, 563, 563, 563, 564, 564, 568, 568, 571, 571, 575, 575, 575, 575, 579, 579, 581, 581, 584, 584, 584, 584, 931, 931, 932, 932, 932, 932, 932, 932, 1004, 1004, 1012, 1012, 1014, 1014, 1014, 1014, 1027, 1027, 1027, 1027, 1028, 1028, 1037, 1037, 1081, 1081, 1081, 1081, 1093, 1093, 1096, 1096], "Z": [73, 73, 79, 79, 81, 81, 87, 87, 98, 98, 101, 101, 104, 104, 106, 106, 109, 109, 110, 110, 120, 120, 121, 121, 122, 122, 125, 125, 129, 129, 133, 133, 140, 140, 141, 141, 147, 147, 149, 149, 153, 153, 154, 154, 159, 159, 159, 159, 166, 166, 168, 168, 168, 168, 181, 181, 183, 183, 186, 186, 187, 187, 189, 189, 190, 190, 191, 191, 198, 198, 200, 200, 200, 200, 206, 206, 209, 209, 209, 209, 213, 213, 216, 216, 220, 220, 221, 221, 223, 223, 224, 224, 230, 230, 240, 240, 245, 245, 246, 246, 254, 254, 259, 259, 264, 264, 268, 268, 270, 270, 279, 279, 292, 292, 294, 294, 300, 300, 304, 304, 421, 421, 422, 422, 424, 424, 426, 426, 426, 426, 436, 436, 438, 438, 442, 442, 561, 561, 563, 563, 564, 564, 569, 569, 569, 569, 570, 570, 573, 573, 577, 577, 577, 577, 578, 578, 585, 585, 585, 585, 930, 930, 931, 931, 932, 932, 932, 932, 1006, 1006, 1007, 1007, 1009, 1009, 1017, 1017, 1024, 1024, 1027, 1027, 1034, 1034, 1038, 1038, 1069, 1069, 1091, 1091, 1093, 1093, 1099, 1099]}, "dispersion_cm-1": {"(ζ, 0, 0)": {"ζ = 0": [0, 0, 0, 38, 56, 77, 77, 80, 80, 87, 90, 96, 96, 100, 105, 105, 108, 109, 110, 114, "…", 1070, 1074, 1076, 1099, 1101], "ζ = 1/4*": [23, 26, 37, 50, 54, 72, 73, 79, 86, 87, 93, 96, 97, 98, 103, "…", 1067, 1074, 1075, 1099, 1100], "ζ = 1/2": [37, 37, 51, 51, 60, 60, 84, 84, 89, 89, 96, 96, 98, 98, 107, 107, 109, 109, 114, 114, 116, 116, 122, 122, 125, 125, 128, 128, 131, 131, "…", 1055, 1055, 1061, 1061, 1065, 1065, 1074, 1074, 1100, 1100]}, "(ζ, ζ, 0)": {"ζ = 0": [0, 0, 0, 38, 56, 77, 77, 80, 80, 87, 90, 96, 96, 100, 105, 105, 108, 109, 110, 114, "…", 1070, 1074, 1076, 1099, 1101], "ζ = 1/4*": [32, 35, 45, 48, 68, 70, 79, 79, 83, 87, 91, 96, 97, 100, 102, "…", 1067, 1072, 1074, 1099, 1100], "ζ = 1/2": [41, 41, 58, 58, 75, 75, 77, 77, 84, 84, 101, 101, 104, 104, 110, 110, 112, 112, 117, 117, 118, 118, 124, 124, 128, 128, 128, 128, 129, 129, "…", 1047, 1047, 1048, 1048, 1067, 1067, 1067, 1067, 1068, 1068, 1100, 1100]}, "(0, 0, ζ)": {"ζ = 0": [0, 0, 0, 38, 62, 77, 77, 80, 80, 87, 90, 96, 96, 100, 105, 105, 108, 109, 109, 114, 122, 123, "…", 1062, 1062, 1070, 1076, 1076, 1099, 1112], "ζ = 1/4*": [41, 41, 60, 63, 72, 79, 79, 88, 88, 95, 96, 96, 98, 102, 107, 107, 110, 113, 113, 113, 116, "…", 1082, 1083, 1086, 1086, 1098, 1108], "ζ = 1/2": [73, 73, 79, 79, 81, 81, 87, 87, 98, 98, 101, 101, 104, 104, 106, 106, 109, 109, 110, 110, 120, 120, 121, 121, 122, 122, 125, 125, 129, 129, "…", 1038, 1038, 1069, 1069, 1091, 1091, 1093, 1093, 1099, 1099]}}, "density_of_states": {"bin_width_cm-1": 100, "percent_of_modes": [6, 31, 23, 2, 8, 12, 0, 0, 0, 4, 12, 0]}, "mean_frequency_cm-1": 391, "mean_frequency_by_element_cm-1": {"Na": 195, "P": 638, "O": 476}, "debye_temperature_of_the_mean_frequency_K": 749, "widest_gap_cm-1": 338, "branch_groups": [{"branches": 120, "range_cm-1": [0, 336], "kinetic_energy_percent": {"Na": 59, "O": 34}}, {"branches": 16, "range_cm-1": [417, 445], "kinetic_energy_percent": {"O": 97}}, {"branches": 24, "range_cm-1": [559, 592], "kinetic_energy_percent": {"O": 77, "P": 21}}, {"branches": 8, "range_cm-1": [930, 932], "kinetic_energy_percent": {"O": 99}}, {"branches": 24, "range_cm-1": [1004, 1112], "kinetic_energy_percent": {"O": 56, "P": 44}}], "zero_point_energy_meV_per_atom": 72.6, "vibrational_free_energy_meV_per_atom": {"50 K": 72, "100 K": 71, "200 K": 60, "298 K": 42, "600 K": -49, "1000 K": -223}, "vibrational_entropy_J_per_K_mol_atoms": {"50 K": 1.4, "100 K": 5.7, "200 K": 14.3, "298 K": 21.1, "600 K": 35.6, "1000 K": 47.5}, "isochoric_heat_capacity_J_per_K_mol_atoms": {"50 K": 3.4, "100 K": 9.4, "200 K": 15.4, "298 K": 18.5, "600 K": 22.5, "1000 K": 23.9}, "isochoric_specific_heat_at_298_K_J_per_g_K": 0.901, "mean_on_site_force_constant_N_per_m": {"Na": 59, "P": 1020, "O": 313}, "rms_displacement_along_one_axis_at_298_K_Å": {"Na": 0.124, "P": 0.081, "O": 0.113}, "rms_displacement_along_one_axis_at_0_K_Å": {"Na": 0.067, "P": 0.043, "O": 0.064}, "rms_displacement_by_axis_at_298_K_Å": {"Na": {"c": 0.139, "perpendicular to c": 0.116}, "P": {"c": 0.086, "perpendicular to c": 0.078}, "O": {"c": 0.118, "perpendicular to c": 0.11}}}, "measured": ["Measured: heat capacity 36.68 cal/(mol K) (298.15 K, adiabatic calorimetry).", "Measured: heat capacity 153.47 J/(mol K) (tetragonal, 298 K).", "Measured: heat capacity 153.47 J/(mol K), or 19.184 J/(K·mol of atoms) (tetragonal, 298 K).", "Measured: standard entropy 174 J/(mol K) (tetragonal, 298 K).", "Measured: standard entropy 41.54 cal/(mol K), or 21.73 J/(K·mol of atoms) (298.15 K, adiabatic calorimetry).", "Measured: standard entropy 173.8 J/(mol K), or 21.73 J/(K·mol of atoms) (tetragonal, 298 K)."], "structure": {"cell": {"a": 10.798, "c": 6.703}, "sites": [["Na", "2a", 0, 0, 0], ["Na", "2b", 0, 0, 0.5], ["Na", "4d", 0, 0.5, 0.0525], ["Na", "8e", 0.0352, 0.2569, 0.311], ["Na", "8e", 0.2159, 0.7601, 0.042], ["P", "8e", 0.0148, 0.7358, 0.7714], ["O", "8e", 0.0141, 0.2086, 0.9774], ["O", "8e", 0.0812, 0.8331, 0.6391], ["O", "8e", 0.1038, 0.6241, 0.7981], ["O", "8e", 0.1059, 0.3088, 0.6692]], "relaxed_in": "r²SCAN", "starting_structure": "a calculated one from the Materials Project"}, "ground_state": {"method": "r²SCAN", "program": "dft", "energy_above_hull_meV_per_atom": 0, "magnetic_order": "none"}, "notes_on_the_results": {"notes": ["The zone's boundary is listed only where a wave doubles the cell. The softest mode there has 67% of its kinetic energy on Na and 25% on O. Na moves furthest."]}, "run_times": {"this_property": ["r²SCAN single point (64 atoms, 16 k-points): 48 s on 4 vCPUs (Intel Xeon).", "r²SCAN single point, 219 runs: from 9 s (64 atoms, 16 k-points) to 98 s (128 atoms, 2×2×2 k-mesh) on 16 vCPUs, summing to 2.5 h.", "r²SCAN DFPT permittivity and Born charges with their ground state (64 atoms, 16 k-points, further k-points of its own for the field's response): 55 s on 16 vCPUs (Intel Xeon).", "phonopy, phonon spectrum and thermal properties from given force constants (64 atoms): 16 s on 4 vCPUs (AMD EPYC).", "phonopy, phonon density of states from given force constants (64 atoms): 5 s on 4 vCPUs (AMD EPYC).", "phonopy, phonon dispersion from given force constants (64 atoms): 5 s on 4 vCPUs (AMD EPYC).", "Together these used 40 vCPU-hours."]}}